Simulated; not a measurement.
{"formula": "TaMnRhGa", "space_group": "F-43m", "property": "band gap", "method": {"name": "HSE06, without phonons or spin–orbit coupling, but for the values that name the coupling", "program": "dft", "known_error": "In our tests on eight compounds of Cr, Fe, Co or Ni without moments, HSE06's gap was always wider than the measured one, by 0.5 to 2.3 eV, about as much as it lay above plain r²SCAN's."}, "notes": ["In our tests on eight semiconductors of Ru or Ir, HSE06's gaps were 0.3 eV wider than measured on average, and r²SCAN's were the nearer in six.", "The change that spin–orbit coupling makes to the gap is from HSE06 made self-consistent with it."], "structure": {"cell": {"a": 6.056}, "sites": [["Ta", "4a", 0, 0, 0], ["Mn", "4c", 0.25, 0.25, 0.25], ["Rh", "4d", 0.75, 0.75, 0.75], ["Ga", "4b", 0.5, 0.5, 0.5]], "relaxed_in": "r²SCAN", "starting_structure": "a calculated one from the Open Quantum Materials Database"}, "values": {"band_gap_eV": 0.91, "gap_type": "indirect", "valence_top_at": "Γ", "conduction_bottom_at": "X", "least_direct_gap_eV": 1.41, "least_direct_gap_at": "Γ", "band_gap_with_spin_orbit_eV": 0.75, "least_direct_gap_with_spin_orbit_eV": 1.31}, "ground_state": {"method": "r²SCAN", "program": "dft", "energy_above_hull_meV_per_atom": 89, "band_gap_eV": 0.23, "band_gap_with_spin_orbit_eV": 0.15, "magnetic_order": "none"}, "run_times": {"this_property": ["HSE06 single point with band energies (4 atoms, 7×7×7 k-mesh, bands at 3 k-points): 13 s on 16 vCPUs (AMD EPYC).", "HSE06 single point (4 atoms, 4×4×4 k-mesh): 6 s on 16 vCPUs (AMD EPYC).", "HSE06+SOC single point (4 atoms, 4×4×4 k-mesh): 17 s on 16 vCPUs (AMD EPYC).", "Together these used 9.6 vCPU-minutes."]}}